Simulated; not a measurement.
{"formula": "Ca2InO3F", "space_group": "P4/nmm", "property": "effective masses", "method": {"name": "r²SCAN without spin–orbit coupling or phonons, as the bare bands' conductivity masses, averaged over each edge's carriers at 300 K", "program": "The DFT code and BoltzTraP2 26.3.1", "known_error": "In our tests against HSE06 with spin–orbit coupling, r²SCAN's mean masses were 8% off for the electrons of 12 semiconductors and 13% off for the holes of nine, which were mostly too light."}, "notes": ["A carrier's mass is the harmonic mean over directions.", "The distance to the next band is the least at one k-point, among the states within 0.1 eV of the edge.", "Values are capped at 50 mₑ. A heavier mass is only rough, and the interpolation's noise can make it far too light.", "The remaining notes are on the crystal's structure and ground state.", "The gap in r²SCAN is typically 20 to 30% too narrow, by our tests."], "values": {"electron_mass_mₑ": 0.41, "electron_masses_by_direction_mₑ": {"in the ab plane": 0.35, "along c": 0.63}, "electron_density_of_states_mass_mₑ": 0.42, "effective_density_of_conduction_states_at_300_K_per_cm3": 6.8e+18, "conduction_bottom_at": "Γ", "distance_to_the_next_conduction_band_eV": 0.69, "hole_mass_mₑ": 0.85, "hole_masses_by_direction_mₑ": {"in the ab plane": 0.57, "along c": "over 50"}, "hole_density_of_states_mass_mₑ": 2.5, "effective_density_of_valence_states_at_300_K_per_cm3": 9.8e+19, "valence_top_at": "A", "distance_to_the_next_valence_band_eV": 0.0}, "structure": {"origin_choice": 2, "cell": {"a": 4.066, "c": 12.291}, "sites": [["Ca", "2c", 0.25, 0.25, 0.1004], ["Ca", "2c", 0.25, 0.25, 0.3775], ["In", "2c", 0.25, 0.25, 0.7568], ["O", "2c", 0.25, 0.25, 0.9268], ["O", "4f", 0.75, 0.25, 0.2712], ["F", "2c", 0.25, 0.25, 0.5573]], "relaxed_in": "r²SCAN", "starting_structure": "a calculated one from the Open Quantum Materials Database"}, "ground_state": {"method": "r²SCAN", "program": "dft", "energy_above_hull_meV_per_atom": 210, "magnetic_order": "none"}, "notes_on_the_results": {"notes": ["Holes, whose edge lies at A: 0.57 mₑ in the ab plane and over 18000 along c, with a harmonic mean of 0.85. Their density-of-states mass, with all bands and valleys, is 2.49 mₑ. Two bands meet at the edge, to within 5 meV."]}, "run_times": {"this_property": ["r²SCAN single point with band energies, 3 runs (14 atoms, 50 k-points): from 8 s (bands at 1 k-point) to 15 s (bands at 46 k-points) on 4 vCPUs (Intel Xeon), summing to 38 s.", "r²SCAN single point with band energies, 4 runs (14 atoms, 50 k-points): from 8 s (bands at 87 k-points) to 38 s (bands at 320 k-points) on 16 vCPUs, summing to 89 s.", "BoltzTraP2, band interpolation and Boltzmann transport (14 atoms, 3 bands, 254 irreducible k-points): 10 s on 4 vCPUs (AMD EPYC).", "Together these used 27 vCPU-minutes."]}}